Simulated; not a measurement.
{"formula": "Ni14GaSb", "space_group": "P4/mmm", "property": "relaxed structure and formation energy", "method": {"name": "r²SCAN", "program": "dft", "known_error": "On magnetic metals in our tests, it missed measured formation enthalpies by 0.08 eV per atom and volumes by 2% on average. Its competing phases and elements may have used any of our builds. Put on one zero, their energies agreed within 0.13 meV per atom in nine of ten, but about one magnetic run in fifty ended in another state."}, "notes": ["A learned potential took the relaxation's first steps, and DFT finished it. No distortion of lower symmetry was looked for, except any that an order of spins or orbitals brings, so the crystal may be unstable against one.", "The values with spin–orbit coupling rest on a further run, with no atom moved and the spins started along c. All the others leave it out.", "The hull is built from a list of measured and predicted phases of these elements, in the same method. Most of those were relaxed by a learned potential and then loosely by DFT, which in a few left the potential's cell as it was.", "In our tests the cohesive energies of 22 transition metals missed by 0.4 eV per atom on average, and a compound carries its elements' errors in proportion.", "The states at the Fermi level are averaged over about 0.1 eV.", "A label such as Ni1 counts that element's sites, in the structure's order.", "Our list of phases has no other structure of this formula, so none was compared.", "r²SCAN can give a metal moments that are too large, or that the real one lacks, and can choose the wrong order."], "caution": "Some of these results are doubtful; see the notes after them.", "values": {"formation_energy_eV_per_atom": -0.059, "energy_above_hull_meV_per_atom": 42, "cohesive_energy_eV_per_atom": 4.47, "band_gap_eV": 0.0, "states_at_fermi_level_per_eV_per_atom": 1.11, "unenhanced_sommerfeld_coefficient_mJ_per_K2_per_mol_of_atoms": 2.61, "density_g_per_cm3": 9.38, "volume_Å3_per_atom": 11.21, "magnetic_order": "ferromagnetic", "kind_of_order_is_decided_in_this_method": false, "net_moment_μB_per_formula_unit": 7.79, "formation_energy_with_spin_orbit_eV_per_atom": -0.059, "band_gap_with_spin_orbit_eV": 0.0, "states_at_fermi_level_with_spin_orbit_per_eV_per_atom": 1.13, "dimensions_of_bonding": 3, "is_polar": false, "nearest_neighbours_Å": {"Ni–Ni": 2.43, "Ni–Ga": 2.52, "Ni–Sb": 2.52}, "neighbours": {"Ni1 and Ni4": "12 Ni at 2.43 to 2.52 Å [cuboctahedron]", "Ni2": "12 Ni (8 at 2.47 and 4 at 2.52 Å) [cuboctahedron]", "Ni3": "2 Ga at 2.52 Å, 2 Sb at 2.52 Å and 8 Ni at 2.57 Å [cuboctahedron]", "Ni5": "10 Ni at 2.43 to 2.57 Å, 1 Ga at 2.55 Å and 1 Sb at 2.59 Å [cuboctahedron]", "Ga": "12 Ni (4 at 2.52 and 8 at 2.55 Å) [cuboctahedron]", "Sb": "12 Ni (4 at 2.52 and 8 at 2.59 Å) [cuboctahedron]"}, "shortest_distances_of_other_pairs_Å": {"Ga–Sb": 3.56}, "lowest_mixture_of_other_formulas": [{"formula": "Ni", "share_of_atoms": 0.625}, {"formula": "Ni3Ga", "space_group": "Pm-3m", "share_of_atoms": 0.25, "formation_energy_eV_per_atom": -0.278, "structure_is_from": "the Materials Project"}, {"formula": "NiSb", "space_group": "P6_3/mmc", "share_of_atoms": 0.125, "formation_energy_eV_per_atom": -0.255, "structure_is_from": "the Materials Project"}], "energy_above_that_mixture_meV_per_atom": 42}, "structure": {"cell": {"a": 5.039, "c": 7.063}, "sites": [["Ni", "1a", 0, 0, 0], ["Ni", "1c", 0.5, 0.5, 0], ["Ni", "2e", 0, 0.5, 0.5], ["Ni", "2f", 0, 0.5, 0], ["Ni", "8r", 0.2463, 0.2463, 0.2383], ["Ga", "1b", 0, 0, 0.5], ["Sb", "1d", 0.5, 0.5, 0.5]], "relaxed_in": "r²SCAN", "before_relaxation": {"source": "a calculated one from the Alexandria database", "space_group": "P4/mmm", "cell": {"a": 5.11, "c": 7.078}, "sites": [["Ni", "1a", 0, 0, 0], ["Ni", "1c", 0.5, 0.5, 0], ["Ni", "2e", 0, 0.5, 0.5], ["Ni", "2f", 0, 0.5, 0], ["Ni", "8r", 0.2464, 0.2464, 0.2397], ["Ga", "1b", 0, 0, 0.5], ["Sb", "1d", 0.5, 0.5, 0.5]]}}, "notes_on_the_results": {"notes": ["The formation energy is relative to ferromagnetic fcc Ni, α-Ga and rhombohedral Sb.", "The relaxed crystal is itself among the listed phases, one from Alexandria.", "The magnetic order is undecided, since the lowest states are too close to rank with confidence."]}, "run_times": {"relaxation_and_ground_state": ["The learned potential PET-OMat, first guess at the structure, which DFT may not use (16 atoms): 15 s on 4 vCPUs (AMD EPYC).", "r²SCAN single point, 11 runs (16 atoms): from 9 s (256 k-points, light settings) to 55 s (256 k-points, spin-polarised, light settings) on 4 vCPUs, summing to 6.8 min.", "r²SCAN single point, 5 runs: from 14 s (32 atoms, 128 k-points, spin-polarised, light settings) to 54 s (32 atoms, 588 k-points, spin-polarised) on 16 vCPUs, summing to 3.1 min.", "r²SCAN relaxation, 3 runs: from 8 s (16 atoms, 216 k-points, 7 steps) to 2.0 min (32 atoms, 588 k-points, spin-polarised, 4 steps) on 16 vCPUs (AMD EPYC), summing to 2.3 min.", "r²SCAN single point with band energies (16 atoms, 1,176 k-points, bands at 138 k-points, spin-polarised): 94 s on 16 vCPUs (Intel Xeon).", "r²SCAN single point with density of states (16 atoms, 108 k-points, 864-point k-mesh for the density of states, spin-polarised): 11 s on 16 vCPUs (AMD EPYC).", "r²SCAN+SOC single point with density of states (16 atoms, 108 k-points, 864-point k-mesh for the density of states): 35 s on 16 vCPUs (AMD EPYC).", "Together these used 2.5 vCPU-hours."]}}